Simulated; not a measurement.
{"formula": "BaYBS4", "space_group": "P2_1/m", "property": "phonon spectrum", "method": {"name": "harmonic phonons by finite displacements in r²SCAN", "program": "Our DFT code for the forces and phonopy 4.13 for the interpolation, with our own scripts for the force constants and sums", "known_error": "In our tests of r²SCAN, 11 of 136 crystals with a measured structure had an imaginary mode, and in 7 crystals whose lowest mode was at 20i to 73i cm⁻¹, VASP's lay within 9 cm⁻¹ of it."}, "notes": ["The force constants are from frozen waves at 8 distinct wavevectors, on a superlattice that is at least 12 Å across.", "The LO–TO splitting is from Born charges and ε∞ found by perturbation theory in our DFT code with r²SCAN.", "The optical frequencies at Γ are without the shift of the longitudinal modes.", "The zone's boundary is listed only where a wave doubles the cell.", "The dispersion's lines are in the reciprocal axes of the conventional cell, and run from Γ up to the wave that doubles the primitive cell. A point with * is interpolated, which is least sure for the lowest branches, and can make a real mode imaginary. At ζ = 0 the longitudinal modes have their shift for that direction.", "A negative frequency is an imaginary one.", "Wavevectors q are in the reciprocal axes of the conventional cell.", "The remaining notes are on the crystal's structure and ground state.", "The gap in r²SCAN is typically 20 to 30% too narrow, by our tests."], "caution": "Some of these results are doubtful; see the notes after them.", "values": {"has_imaginary_modes": true, "most_imaginary_frequency_cm-1": -80, "most_imaginary_at": "Γ", "highest_frequency_cm-1": 661, "optical_frequencies_at_gamma_cm-1": [-80, 55, 62, 71, 79, 90, 92, 116, 127, 129, 144, 160, 162, 173, 175, 186, 194, 198, 204, 208, 219, 230, 256, 260, 264, 271, 282, 308, 311, 326, 339, 396, 396, 583, 593, 622, 622, 634, 641], "highest_longitudinal_frequency_at_gamma_cm-1": 661, "frequencies_at_zone_boundary_cm-1": {"q = (0, 0, 1/2)": [-80, 45, 51, 54, 56, 65, 75, 87, 88, 105, 105, 118, 129, 142, 160, 163, 170, 174, 194, 194, 196, 202, 223, 234, 236, 255, 260, 264, 273, 283, 310, 313, 327, 333, 396, 397, 591, 598, 621, 622, 636, 653], "q = (1/2, 0, 0)": [-76, -36, 65, 67, 69, 71, 74, 81, 98, 105, 112, 120, 121, 132, 152, 168, 175, 178, 184, 188, 194, 206, 208, 232, 235, 254, 259, 267, 280, 292, 308, 316, 326, 334, 398, 398, 587, 598, 624, 628, 642, 651], "q = (1/2, 0, 1/2)": [-75, -33, 45, 48, 66, 73, 84, 85, 106, 107, 114, 116, 122, 126, 151, 167, 171, 184, 188, 190, 193, 208, 212, 226, 237, 252, 261, 266, 280, 281, 315, 320, 330, 333, 396, 396, 587, 606, 623, 629, 640, 643], "q = (0, 1/2, 0)": [48, 48, 63, 63, 72, 72, 81, 81, 98, 98, 120, 120, 133, 133, 166, 166, 171, 171, 183, 183, 209, 209, 235, 235, 253, 253, 266, 266, 288, 288, 308, 308, 324, 324, 390, 390, 582, 582, 619, 619, 641, 641], "q = (0, 1/2, 1/2)": [49, 49, 65, 65, 74, 74, 89, 89, 101, 101, 114, 114, 130, 130, 166, 166, 174, 174, 185, 185, 208, 208, 230, 230, 259, 259, 269, 269, 286, 286, 307, 307, 318, 318, 390, 390, 583, 583, 620, 620, 641, 641], "q = (1/2, 1/2, 0)": [49, 49, 56, 56, 81, 81, 85, 85, 92, 92, 123, 123, 132, 132, 164, 164, 170, 170, 183, 183, 215, 215, 233, 233, 256, 256, 270, 270, 283, 283, 311, 311, 320, 320, 391, 391, 587, 587, 627, 627, 635, 635], "q = (1/2, 1/2, 1/2)": [52, 52, 65, 65, 78, 78, 86, 86, 100, 100, 112, 112, 130, 130, 162, 162, 172, 172, 182, 182, 214, 214, 232, 232, 257, 257, 272, 272, 281, 281, 313, 313, 322, 322, 389, 389, 589, 589, 623, 623, 635, 635]}, "dispersion_cm-1": {"(ζ, 0, 0)": {"ζ = 0": [-80, 0, 0, 0, 55, 62, 76, 79, 90, 92, 116, 127, 130, 144, 160, 162, 175, 186, 194, 196, 204, 208, 219, 230, 230, 256, 260, 264, 271, 288, 310, 311, 326, 343, 396, 400, 583, 597, 622, 622, 634, 660], "ζ = 1/4*": [-79, -23, 43, 51, 61, 64, 80, 80, 91, 94, 115, 123, 136, 136, 154, 167, 174, 182, 187, 190, 205, 206, 210, 231, 232, 255, 260, 266, 278, 291, 307, 312, 327, 339, 397, 400, 586, 597, 623, 625, 637, 656], "ζ = 1/2": [-76, -36, 65, 67, 69, 71, 74, 81, 98, 105, 112, 120, 121, 132, 152, 168, 175, 178, 184, 188, 194, 206, 208, 232, 235, 254, 259, 267, 280, 292, 308, 316, 326, 334, 398, 398, 587, 598, 624, 628, 642, 651]}, "(0, ζ, 0)": {"ζ = 0": [-13, 0, 0, 0, 55, 62, 71, 89, 90, 92, 116, 127, 129, 144, 162, 168, 173, 175, 186, 194, 198, 208, 219, 230, 232, 256, 264, 270, 271, 282, 308, 311, 326, 339, 396, 396, 583, 593, 622, 634, 641, 641], "ζ = 1/4*": [14, 36, 50, 61, 63, 69, 73, 80, 93, 97, 110, 126, 128, 148, 161, 170, 171, 173, 181, 192, 204, 211, 215, 239, 241, 256, 266, 266, 279, 285, 308, 310, 325, 333, 393, 393, 582, 589, 621, 626, 639, 642], "ζ = 1/2": [48, 48, 63, 63, 72, 72, 81, 81, 98, 98, 120, 120, 133, 133, 166, 166, 171, 171, 183, 183, 209, 209, 235, 235, 253, 253, 266, 266, 288, 288, 308, 308, 324, 324, 390, 390, 582, 582, 619, 619, 641, 641]}, "(0, 0, ζ)": {"ζ = 0": [-80, 0, 0, 0, 55, 62, 72, 79, 90, 92, 116, 127, 144, 153, 160, 162, 175, 175, 186, 194, 202, 204, 219, 230, 239, 256, 260, 264, 271, 284, 310, 311, 326, 340, 396, 396, 583, 607, 622, 622, 634, 652], "ζ = 1/4*": [-80, 27, 28, 54, 59, 62, 72, 73, 90, 93, 113, 128, 141, 143, 160, 163, 172, 175, 189, 194, 200, 203, 221, 232, 238, 255, 260, 264, 272, 283, 310, 312, 326, 337, 396, 397, 586, 604, 621, 622, 635, 652], "ζ = 1/2": [-80, 45, 51, 54, 56, 65, 75, 87, 88, 105, 105, 118, 129, 142, 160, 163, 170, 174, 194, 194, 196, 202, 223, 234, 236, 255, 260, 264, 273, 283, 310, 313, 327, 333, 396, 397, 591, 598, 621, 622, 636, 653]}}, "density_of_states": {"bin_width_cm-1": 40, "percent_of_modes": [2, 12, 12, 8, 13, 10, 10, 8, 4, 5, 0, 0, 0, 0, 4, 8, 2], "percent_imaginary": 1.6}, "mean_frequency_cm-1": null, "zero_point_energy_meV_per_atom": null, "vibrational_entropy_J_per_K_mol_atoms": null, "isochoric_heat_capacity_J_per_K_mol_atoms": null}, "structure": {"cell": {"a": 6.126, "b": 6.415, "c": 8.344, "beta": 108.53}, "sites": [["Ba", "2e", 0.2181, 0.25, 0.4262], ["Y", "2e", 0.2715, 0.25, 0.9491], ["B", "2e", 0.7096, 0.25, 0.8168], ["S", "2e", 0.8937, 0.25, 0.0534], ["S", "2e", 0.8946, 0.25, 0.6628], ["S", "4f", 0.4916, 0.5098, 0.2249]], "relaxed_in": "r²SCAN", "starting_structure": "a calculated one from the Alexandria database"}, "ground_state": {"method": "r²SCAN", "program": "our DFT code", "energy_above_hull_meV_per_atom": 35, "magnetic_order": "none"}, "notes_on_the_results": {"notes": ["There are imaginary modes at 4 of the 8 wavevectors that were calculated. The lowest calculated mode is 80i cm⁻¹ at Γ. It has 74% of its kinetic energy on S and 25% on Y, and moves the atoms mostly along b. S moves furthest. So the crystal would distort at 0 K, unless zero-point motion prevents it. Heat can make such a structure stable, which harmonic phonons can't show.", "The sums over the modes don't count as values, since they need every mode to be real. With every imaginary mode, which is 1.6% of all, taken as a real one of the same size, the sums over the zone give a mean frequency of 249 cm⁻¹, a zero-point energy of 46.4 meV per atom, and at 298 K an entropy of 29.0 and a heat capacity of 21.5 J/(K·mol of atoms). The lowest gap in the spectrum runs from 292 to 307 cm⁻¹."]}, "run_times": {"this_property": ["Our DFT code, r²SCAN single point (14 atoms, 96 k-points): 16 s on 4 vCPUs (AMD EPYC).", "Our DFT code, r²SCAN single point, 109 runs: from 10 s (14 atoms, 96 k-points) to 31 s (28 atoms, 48 k-points) on 16 vCPUs, summing to 33 min.", "Our DFT code, r²SCAN DFPT permittivity and Born charges with their ground state (14 atoms, 60 k-points, further k-points of its own for the field's response): 28 s on 16 vCPUs (AMD EPYC).", "phonopy, phonon spectrum and thermal properties from given force constants (14 atoms): 3 s on 4 vCPUs (AMD EPYC).", "phonopy, phonon density of states from given force constants (14 atoms): 2 s on 4 vCPUs (AMD EPYC).", "phonopy, phonon dispersion from given force constants (14 atoms): 2 s on 4 vCPUs (AMD EPYC).", "Together these used 9.0 vCPU-hours."]}}